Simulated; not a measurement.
{"formula": "Sc3Zn11", "space_group": "Immm", "property": "orbital make-up of the electronic states", "method": {"name": "r²SCAN, with Löwdin's projections of the states", "program": "our DFT code", "known_error": "In our tests on 61 crystals, our DFT code and VASP agreed within 0.05 eV on a centre and 1 point on a share nine times in ten, but another choice of orbitals often changes a share by 10 to 60% of itself, and typically moves a centre by 0.1 eV, or by 0.3 for an early metal's d and 0.7 for a metal's p."}, "notes": ["Our DFT code projects the states on free atoms' orbitals, made orthogonal by Löwdin's method, and our own script averages over energy, so counts and shares are approximate.", "A shell's centre is the mean energy of the middle 80% of its filled states, over all its element's atoms, and its marks are the means around their 10% and 90% points. Its count includes its share of the bonds, so a formally empty shell has one too.", "In our tests against measurement (in arXiv:1505.05245 and arXiv:2007.11150), r²SCAN put the d states of Zn and Cd 1.6 to 3.2 eV too high.", "Energies are from the Fermi level, and states are counted down to −17 eV. A shell may have gaps between its marks, so its centre is a mean and needn't be a level. Weight in a distant band can pull a mark far out, and the centre too.", "Densities of states are of both spins, and are converged to about 5%, except beside narrow peaks and in dips. Those at the Fermi level are averaged over about 0.1 eV, so beside a steep edge they take in its tail.", "The d shell of Sc is wide enough to take in part of the neighbours' states, so its weight in the filled states and at the Fermi level can be too high."], "caution": "Some of these results are doubtful; see the notes after them.", "values": {"filled_shells": {"Sc 3d": {"electrons_per_atom": 2.3, "centre_eV": -1.61, "lower_mark_eV": -5.7, "upper_mark_eV": -0.2}, "Zn 3d": {"electrons_per_atom": 10.0, "centre_eV": -7.53, "lower_mark_eV": -8.1, "upper_mark_eV": -6.9}}, "states_at_the_fermi_level_per_eV_per_atom": 0.48, "mean_states_per_eV_per_atom_in_ranges_from_the_fermi_level": {"−1.5 to 0 eV": 0.46, "−0.3 to 0 eV": 0.49, "0 to 0.3 eV": 0.47, "0 to 1.5 eV": 0.4}, "shares_at_the_fermi_level_percent": {"Sc 3d": 55, "Zn 3d": 2, "the rest": 44}, "states_at_the_fermi_level_per_eV_per_atom_of_its_element": {"Sc 3d": 1.23, "Zn 3d": 0.01}}, "structure": {"cell": {"a": 4.179, "b": 8.883, "c": 12.063}, "sites": [["Sc", "2a", 0, 0, 0], ["Sc", "4i", 0, 0, 0.29], ["Zn", "2d", 0.5, 0, 0.5], ["Zn", "4h", 0, 0.1763, 0.5], ["Zn", "8l", 0, 0.2802, 0.1379], ["Zn", "8l", 0, 0.3638, 0.3437]], "relaxed_in": "r²SCAN", "starting_structure": "a calculated one from the Open Quantum Materials Database"}, "ground_state": {"method": "r²SCAN", "program": "our DFT code", "energy_above_hull_meV_per_atom": 11, "magnetic_order": "none"}, "notes_on_the_results": {"notes": ["Within 1.5 eV of the Fermi level the density of states, per eV and atom and averaged over about 0.1 eV, is highest (0.54) at −0.35 eV. Within 1.5 eV of the Fermi level it is lowest (0.31) at +1.20 eV.", "The rest of the states lies in shells that aren't named, such as most elements' outer s, or in no orbital, as between the atoms. At the Fermi level it is so large that the named shells are a poor description. Most metals' empty p shells aren't projected on, so their neighbours' counts and shares take in part of that weight."]}, "run_times": {"this_property": ["Our DFT code, r²SCAN single point with density of states (14 atoms, 9×9×9 k-mesh, 17×17×17 k-mesh for the density of states): 88 s on 16 vCPUs (AMD EPYC)."]}}